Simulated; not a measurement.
{"formula": "K2GeF6", "space_group": "P-3m1", "property": "surface energy and band edges", "of": {"face": "(1 0 -1 0)", "termination": "K, with F at 0.12 Å beneath it as cut"}, "method": {"name": "r²SCAN on a slab, with HSE06 for the band edges that are marked so", "program": "dft", "known_error": "In our tests on ten faces, ionisation energies were on average 0.4 eV off in HSE06 and 0.8 in r²SCAN, and up to 1.1 and 1.7 too low (MgO), and seven faces' affinities 0.3 and 0.4 eV off on average, and up to 0.9 and 1.2; the surface energy is untested."}, "notes": ["The band edges are the crystal's own, and leave out the face's states in the gap.", "The cut breaks 30.9 K–F (2.82 to 2.96 Å) bonds per nm², for the two new faces together.", "The slab is bare and stoichiometric. A learned potential (PET-OMat) chose its cut and starting positions, from which r²SCAN relaxed it, with its middle held. A reconstruction may have been missed.", "The remaining notes are on the crystal's structure and ground state.", "The gap of a halide in r²SCAN is typically 25 to 35% too narrow, by our tests."], "caution": "Some of these results are doubtful; see the notes after them.", "structure": {"cell": {"a": 5.61, "c": 4.614}, "sites": [["K", "2d", "1/3", "2/3", 0.2991], ["Ge", "1a", 0, 0, 0], ["F", "6i", 0.1539, 0.8461, 0.7805]], "relaxed_in": "r²SCAN", "starting_structure": "a measured one from the Crystallography Open Database", "slab": {"atoms": 45, "thickness_A": 24.3, "surface_cell": {"a": 4.61, "b": 5.61, "gamma": 90.0}}}, "values": {"surface_energy_J_per_m2": 0.27, "ionisation_energy_eV": 7.84, "electron_affinity_eV": 0.57, "ionisation_energy_hse06_eV": 9.0, "electron_affinity_hse06_eV": 0.26, "filled_surface_states_above_valence_top_eV": 0.11, "tensile_surface_stress_averaged_over_directions_N_per_m": 0.2, "outer_atoms_move_out_from_slab_middle_A": {"K": -0.22}}, "ground_state": {"method": "r²SCAN", "program": "dft", "energy_above_hull_meV_per_atom": 0, "magnetic_order": "none"}, "notes_on_the_results": {"notes": ["The gap is wider than any in our tests, so the band edges may be off by more than in those."]}, "run_times": {"this_property": ["The learned potential PET-OMat, first guess at the structure, which DFT may not use (9 atoms): 7 s on 4 vCPUs (AMD EPYC).", "The learned potential PET-OMat, screening and relaxations of candidate slabs, 3 runs (at most 128 atoms): from 54 s (1 face) to 5.7 min (12 faces) on 16 vCPUs (AMD EPYC), summing to 7.6 min.", "r²SCAN relaxation in a fixed cell (27 atoms, 9 k-points, cell with vacuum, 6 steps): 19 s on 4 vCPUs (AMD EPYC).", "r²SCAN relaxation in a fixed cell, 5 runs (cell with vacuum): from 11 s (45 atoms, 9 k-points, 3 steps) to 17 s (36 atoms, 9 k-points, 5 steps) on 16 vCPUs (AMD EPYC), summing to 70 s.", "r²SCAN single point, 9 runs: from 5 s (9 atoms, 96 k-points) to 23 s (36 atoms, 9 k-points, cell with vacuum) on 4 vCPUs (AMD EPYC), summing to 1.9 min.", "r²SCAN single point, 3 runs (cell with vacuum): from 13 s (45 atoms, 20 k-points) to 22 s (54 atoms, 16 k-points) on 16 vCPUs (AMD EPYC), summing to 49 s.", "r²SCAN single point with band energies, 3 runs (cell with vacuum): from 27 s (45 atoms, 16 k-points, bands at 12 k-points) to 38 s (54 atoms, 16 k-points, bands at 26 k-points) on 16 vCPUs, summing to 92 s.", "r²SCAN single point with band energies, 2 runs (9 atoms, bands at 1 k-point): 5 s (48 k-points) and 5 s (80 k-points) on 4 vCPUs (AMD EPYC).", "HSE06 single point with band energies (9 atoms, 48 k-points, bands at 2 k-points): 10 s on 16 vCPUs (AMD EPYC).", "HSE06 single point, 3 runs (9 k-points, cell with vacuum): from 18 s (27 atoms) to 45 s (36 atoms) on 16 vCPUs (AMD EPYC), summing to 81 s.", "Together these used 3.5 vCPU-hours.", "These runs were for 3 cuts of its faces together."]}}